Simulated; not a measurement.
{"formula": "BaSr2Cu", "space_group": "Cmcm", "property": "Bader charges", "method": {"name": "r²SCAN+rVV10, with Bader's analysis of the density", "program": "our DFT code", "known_error": "In our tests on over 100 crystals, our DFT code's and VASP's mean charges of an element differed by 0.01 e in the median, and by about 0.3 e at most, in perchlorates, where our DFT code's match a calculation with all the electrons."}, "notes": ["A Bader charge is not an oxidation state: in a salt it's usually smaller, and in an alloy it also counts how the atoms share the space.", "Our own script averages the atoms' charges, and gives any maximum of the density on a bond between two like atoms of a non-metal or metalloid to those atoms.", "Electrons between the atoms, as in an electride, count as an atom's unless the density has a maximum there."], "structure": {"cell": {"a": 4.273, "b": 14.445, "c": 11.091}, "sites": [["Ba", "4c", 0, 0.0924, 0.25], ["Sr", "8f", 0, 0.3558, 0.0738], ["Cu", "4c", 0, 0.7579, 0.25]], "relaxed_in": "r²SCAN+rVV10", "starting_structure": "a calculated one from the Alexandria database"}, "values": {"mean_charges_e": {"Ba": 0.67, "Sr": 0.68, "Cu": -2.04}, "mean_basin_volumes_Å3": {"Ba": 43.4, "Sr": 38.9, "Cu": 49.8}}, "ground_state": {"method": "r²SCAN+rVV10", "program": "our DFT code", "energy_above_hull_meV_per_atom": 90, "magnetic_order": "none"}, "run_times": {"this_property": ["Our DFT code, r²SCAN+rVV10 single point with Bader charges (8 atoms, 288 k-points): 13 s on 16 vCPUs (AMD EPYC)."]}}